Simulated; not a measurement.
{"formula": "Nb2V5W4", "space_group": "P-1", "property": "electric field gradients and quadrupole couplings", "method": {"name": "r²SCAN", "program": "dft", "known_error": "In our tests on 74 crystals, 83 quadrupole couplings of various elements lay typically 10% from the measured ones, and within 25% four times in five, though small ones can be far off."}, "notes": ["The gradients are for atoms at rest. Vzz is the tensor's principal value of largest size. A coupling is the size of eQVzz/h, for the isotope's tabulated quadrupole moment Q (Stone, IAEA, INDC(NDS)-0833, 2021). A site's number counts its element's sites in the structure's order.", "Spin–orbit coupling is left out, which can move the gradients at and beside W. In our tests it moved some heavy elements' by next to nothing, and Bi's in Bi₂Se₃ by over half.", "We haven't compared a gradient at W1 and W2 with measurement, so the known error doesn't cover it."], "caution": "Some of these results are doubtful; see the notes after them.", "values": {"sites": {"Nb": {"Vzz_1e21_V_per_m2": -4.31, "asymmetry": 0.84, "Vzz_axis": "at 88° to its shortest bond (to Nb)", "isotope": "93Nb", "quadrupole_coupling_size_MHz": 33.3, "highest_NQR_line_MHz": 5.22}, "V1": {"Vzz_1e21_V_per_m2": -2.0, "asymmetry": 0.11, "isotope": "51V", "quadrupole_coupling_size_MHz": 2.51, "highest_NQR_line_MHz": 0.538}, "V2": {"Vzz_1e21_V_per_m2": 0.75, "asymmetry": 0.33, "isotope": "51V", "quadrupole_coupling_size_MHz": 0.941, "highest_NQR_line_MHz": 0.199}, "V3": {"Vzz_1e21_V_per_m2": -0.85, "asymmetry": 0.85, "isotope": "51V", "quadrupole_coupling_size_MHz": 1.06, "highest_NQR_line_MHz": 0.211}, "W1": {"Vzz_1e21_V_per_m2": -6.53, "asymmetry": 0.34}, "W2": {"Vzz_1e21_V_per_m2": -8.42, "asymmetry": 0.94}}}, "structure": {"cell": {"a": 2.724, "b": 6.716, "c": 9.209, "alpha": 92.29, "beta": 95.25, "gamma": 97.59}, "sites": [["Nb", "2i", 0.0871, 0.8187, 0.4499], ["V", "1a", 0, 0, 0], ["V", "2i", 0.375, 0.2687, 0.8258], ["V", "2i", 0.4447, 0.0867, 0.2595], ["W", "2i", 0.1877, 0.6409, 0.9132], ["W", "2i", 0.2668, 0.4512, 0.3564]], "relaxed_in": "r²SCAN", "starting_structure": "a calculated one from the Alexandria database"}, "ground_state": {"method": "r²SCAN", "program": "dft", "energy_above_hull_meV_per_atom": 80, "magnetic_order": "none"}, "notes_on_the_results": {"notes": ["By Löwdin's projections, Nb's d orbitals hold 4.52 electrons, and dxy + dx²−y² − (dxz + dyz)/2 − dz² is +0.05, with z along the axis of Vzz. These counts move charge from anions to cations, so they compare only between sites with like neighbours, and to about 0.03 electron. A positive imbalance makes Vzz more positive, but uneven p orbitals, which aren't counted, often outweigh it.", "At V1, V2, V3, W1 and W2, a coarser mesh of k-points may change the gradient by up to a quarter, or by 0.04 × 10²¹ V/m² where it is small.", "Where the asymmetry is near 1, Vzz's sign and axis say little."]}, "run_times": {"this_property": ["r²SCAN single point with electric field gradients, 2 runs (11 atoms): 27 s (576 k-points) and 40 s (1,260 k-points) on 16 vCPUs.", "r²SCAN single point (11 atoms, 576 k-points): 36 s on 16 vCPUs (Intel Xeon).", "Together these used 27 vCPU-minutes."]}}